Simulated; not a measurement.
{"formula": "CdSnP2", "space_group": "I-42d", "property": "an insulator's gap by self-consistent GW, with excitons in the screening", "method": {"name": "QSGW with the vertex, starting from the crystal as relaxed in r²SCAN+rVV10", "program": "VASP 6.6.1; our DFT code", "as_run": ["QSGW with the vertex, by VASP on top of our DFT code's G₀W₀, on the structure that r²SCAN+rVV10 relaxed in our DFT code, without spin–orbit coupling or phonons. Starting from HSE06, the levels and orbitals are iterated in both G and the screening, first plainly and then with the attraction between electrons and holes in the screening."], "by_quantity": ["band gap, least direct gap: QSGW with the vertex"], "in_general": "Quasiparticle self-consistent GW, with a vertex that adds the attraction between electrons and holes to its screening, and so removes most of plain QSGW's excess. A like method missed measured gaps by 0.3 eV on average over 101 crystals (Großmann and colleagues, 2025). Spin–orbit coupling and phonons, which both narrow gaps, are left out. Our DFT code calculates the first step and VASP the further cycles. Our own scripts extrapolate the first step in plane waves and k-points, add the cycles' change, corrected for their coarse mesh, and interpolate onto denser bands.", "caveats": ["The vertex's step is from 8 k-points, with 36 filled bands and 34 empty ones. The numerical error is about ±0.12 eV, its largest part from the vertex's bands and cycles."]}, "notes": ["QSGW with the vertex, by VASP on top of our DFT code's G₀W₀, on the structure that r²SCAN+rVV10 relaxed in our DFT code, without spin–orbit coupling or phonons. Starting from HSE06, the levels and orbitals are iterated in both G and the screening, first plainly and then with the attraction between electrons and holes in the screening.", "The attraction between electrons and holes makes the electrons screen more strongly, and that is what narrows the gap.", "Spin–orbit coupling on Sn can narrow the gap by tenths of an eV or more where its p or d states form a band edge, above all a degenerate one."], "structure": {"cell": {"a": 5.911, "c": 11.551}, "sites": [["Cd", "4a", 0, 0, 0], ["Sn", "4b", 0, 0, 0.5], ["P", "8d", 0.2571, 0.25, 0.125]], "relaxed_in": "r²SCAN+rVV10", "starting_structure": "a calculated one from the Materials Project"}, "values": {"band_gap_by_QSGW_with_the_vertex_in_eV": 1.2, "least_direct_gap_by_QSGW_with_the_vertex_in_eV": 1.2}, "notes_on_the_results": {"notes": ["Band gap by QSGW with the vertex: 1.20 eV, direct, at Γ.", "Between the two edge states HSE06 gives a gap of 1.20 eV, one step of GW from it gives 1.33, QSGW gives 1.32 and QSGW with the vertex gives 1.20."], "on_the_method": {"uncertainty_of_the_calculation": {"band gap": "0.12 eV"}}}, "run_times": {"this_calculation": ["Our DFT code, G₀W₀@HSE06 quasiparticle energies with their ground state (8 atoms, 32 k-points, 502 bands, 100 eV screening cutoff): 11 min on 4 vCPUs (AMD EPYC).", "Our DFT code, G₀W₀@HSE06 quasiparticle energies with their ground state (8 atoms, 75 k-points, 502 bands, 100 eV screening cutoff): 9.4 min on 16 vCPUs (AMD EPYC).", "Our DFT code, G₀W₀@r²SCAN quasiparticle energies with their ground state, 4 runs (8 atoms, 4 k-points): from 39 s (502 bands, 100 eV screening cutoff) to 66 min (1,973 bands, 260 eV screening cutoff) on 4 vCPUs, summing to 71 min.", "Our DFT code, r²SCAN+rVV10 single point with band energies (8 atoms, 147 k-points, bands at 11 k-points): 18 s on 4 vCPUs (AMD EPYC)."]}}